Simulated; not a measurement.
{"formula": "CaZrIrO6", "space_group": "P-31c", "property": "band gap and magnetic moments under pressure", "method": {"name": "r²SCAN, from cells of slightly less and more volume with the shape and atoms relaxed, at 0 K", "program": "dft", "known_error": "In our tests of r²SCAN on nine mostly stiff crystals without moments, the gap's dE/d ln V was on average 1.0 eV from the measured one and its dE/dP 7 meV per GPa, though a soft crystal's error per GPa can be many times that, and those tests say nothing of a magnet's slopes."}, "notes": ["The slopes leave out spin–orbit coupling, which can change them.", "The remaining notes are on the crystal's structure and ground state.", "With spin–orbit coupling a gap in r²SCAN is usually too narrow, so it needn't be nearer the real one than the gap without.", "The magnetic orders were compared without spin–orbit coupling, which is strong on Ir, and can change which is lowest.", "r²SCAN can choose the wrong magnetic order, or give one to a crystal that really has none."], "caution": "Some of these results are doubtful; see the notes after them.", "values": {"gap_slope_with_pressure_meV_per_GPa": -10.1, "gap_slope_with_log_volume_eV": 0.93, "least_direct_gap_slope_with_log_volume_eV": 0.89, "log_moment_slope_with_log_volume": 0.12, "hydrostatic_bulk_modulus_GPa": 92.7}, "structure": {"cell": {"a": 5.322, "c": 9.85}, "sites": [["Ca", "2b", 0, 0, 0], ["Zr", "2c", "1/3", "2/3", 0.25], ["Ir", "2d", "2/3", "1/3", 0.25], ["O", "12i", 0.0233, 0.3744, 0.6409]], "relaxed_in": "r²SCAN", "starting_structure": "a calculated one from the Alexandria database"}, "ground_state": {"method": "r²SCAN", "program": "dft", "energy_above_hull_meV_per_atom": 75, "band_gap_eV": 0.85, "band_gap_with_spin_orbit_eV": 0.73, "magnetic_order": "antiferromagnetic", "kind_of_order_is_decided_in_this_method": false}, "notes_on_the_results": {"notes": ["With 2% less and more volume (steps of 0.02 in ln V), and the shape and atoms relaxed, in the same magnetic order, the pressure changes by +1.94 and −1.77 GPa, which is a bulk modulus of 92.7 GPa. Each 1% of volume changes a by 0.12% and c by 0.76%.", "The r²SCAN gap changes by −19 meV when squeezed and by +18 meV when stretched, so dE/d ln V is 0.93 eV and dE/dP is −10.1 meV per GPa.", "The least direct gap changes by −18 meV when squeezed and by +17 meV when stretched, so its dE/d ln V is 0.89 eV and its dE/dP is −9.6 meV per GPa.", "The integral of the spin density's size, which is 0.33 μB per atom, changes by −0.25% when squeezed and by +0.22% when stretched, so d ln m/d ln V is 0.12.", "A slope of under 1 eV in the volume is within the method's error, so even its sign is unsure.", "The remaining notes are on the crystal's structure and ground state.", "The magnetic order is undecided, since the states that were compared may fill their orbitals differently.", "The ground state's band edges weren't searched for again with spin–orbit coupling, so its gap with that may be too wide.", "Without a U, the gap in r²SCAN of a compound with moments on an open d shell can be several times too narrow."]}, "run_times": {"this_property": ["r²SCAN relaxation in a fixed cell, 7 runs (36 atoms, 90 k-points, spin-polarised): from 42 s (4 steps) to 99 s (6 steps) on 16 vCPUs, summing to 8.1 min.", "r²SCAN single point with band energies, 3 runs (36 atoms, 90 k-points, bands at 63 k-points, spin-polarised): 63 to 74 s each on 16 vCPUs (Intel Xeon), summing to 3.3 min.", "Together these used 3.0 vCPU-hours."]}}